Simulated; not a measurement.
{"step": "CH2CC* → CHCC* + H*", "face": "Al₃Sc(111)", "about": "Part of a network of reactions for the thermal atomic layer deposition of Al3Sc on itself. The slab was cut from the crystal at rev-vdW-DF2's lattice (a = 4.094 Å), and is 7.3 Å thick, with its lowest 50% of atoms held and Al and Sc outermost. In rev-vdW-DF2 it had the lowest surface energy of 9 endings of 5 low-index faces that aren't polar, each in its smallest cell, at chemical potentials midway between those of the film's equilibria with its two neighbouring solids. In rev-vdW-DF2's tests of this slab with Cl, CO and an adatom, a finer k-mesh than the energies' moved an energy of adsorption by up to 0.03 eV (2.3%), a wider cell (where the site was the same) by 0.04 eV (2.8%), and more held layers by 0.11 eV (7.6%), where the percentages are of those energies' mean size.", "method": "Plane-wave PAW DFT in our DFT code. rev-vdW-DF2 made the structures and vibrations, from starts that learned potentials proposed, and r²SCAN+rVV10, optB88-vdW and RPBE are single points on those structures. optB88-vdW is close kin to rev-vdW-DF2, so their agreement shows little, and RPBE has no dispersion, so it binds large fragments too weakly. A star marks what is adsorbed. Each fragment is alone in its cell on a clean face, where a film that grows is crowded and rough. Energies are electronic, with no zero-point energy unless they say so. The slab is Al48Sc16, with its lowest 32 atoms held, in a cell of 1.16 nm² by 25 Å, with a dipole correction. Its k-mesh is 2×2 shifted for structures and 3×3 shifted for energies, which are extrapolated from a Gaussian smearing of 0.2 eV. Each energy had a search for lower electronic states. rev-vdW-DF2's also tested for a magnet, and the other methods have spin only where it found one. Wavenumbers are with the slab held still, so by the reduced mass the stretch of a bond to one of its atoms is too low, by up to about half where that atom is much the lighter. Reactants and products are each at their lowest found, and apart, from runs that aren't among those timed here. Atoms count as bonded within 1.22 times the sum of their covalent radii plus 0.1 Å, and hollows of different stacking aren't told apart.", "search": "The learned potential PET-MAD began 18 scans and 40 guesses with the bonds half made, and refined the lowest, which it also tried at 24 other places. Another learned potential climbed from 32 copies of the lowest tops. DFT tried 3 of the lowest paths, and a lower one may exist. Moves between sites and conformers are taken to be faster than the step. One calculator jumped between all these structures, which is the likely cause of any warning on its trajectory's energy.", "known_errors": ["Against 15 barriers of small molecules on Ru, Rh, Ir and NiAl, derived from measurements (three are those of functionals that match molecular beams, one of them RPBE), the mean absolute error was 0.41 eV (46% of the mean size) in rev-vdW-DF2, 0.50 (55%) in r²SCAN+rVV10, 0.35 (39%) in optB88-vdW and 0.16 (18%) in RPBE. On average rev-vdW-DF2 put the 7 from the gas 0.56 eV (77%) too low, the 5 splittings on the surface 0.29 eV (31%) too low and the 3 recombinations 0.28 eV (22%) too high. In rev-vdW-DF2, 29 differences between them of over 0.2 eV (0.87 on average) were 58% off, and 86% had the right sign. So rev-vdW-DF2 missed our pass mark (0.2 eV and 25%, with differences under 50% off and 85% right in sign). RPBE met it. Trends between faces are barely tested. No measured case had a halogen, a precursor or a large ligand, or was on Mo or a silicide.", "A random 162 steps were searched again on PET-MAD alone, about three times as hard and from another seed. In rev-vdW-DF2 its top was over 0.1 eV lower (about 14% of a typical barrier) in 24, and that much higher in 11. Only 10 of the lower ones were converged saddles that lead to the products, and those were at most 0.5 eV lower.", "As a test of the program alone, VASP made r²SCAN+rVV10 single points on the same structures for 1099 steps of smaller fragments without spin. Its barriers differed from our DFT code's by a mean 0.004 eV (0.6% of their mean size), and by at most 0.03."], "outcome": "The top is a saddle that was converged on DFT's forces, with a negative curvature along its mode. DFT relaxations from its two sides gave the structures before and after it. Those could stop at 0.05 eV/Å, so either may be a shelf and no true minimum.", "top_above_the_reactants_eV": {"rev-vdW-DF2": 0.48, "r²SCAN+rVV10": 0.51, "optB88-vdW": 0.49, "RPBE": 0.61, "range": "0.13 eV, 25% of their mean size (0.03 eV without RPBE)"}, "reaction_energy_eV": {"rev-vdW-DF2": -0.36, "r²SCAN+rVV10": -0.39, "optB88-vdW": -0.39, "RPBE": -0.22, "range": "0.17 eV, 50% of their mean size (0.03 eV without RPBE)", "signs": "agree"}, "rates": {"about": "By transition-state theory, at kT/h over the highest in free energy of the top and the two sides, with no tunnelling, diffusion or count of equivalent paths. Where two fragments meet, a constant is per site, and is to be multiplied by both coverages. The adsorbate's atoms vibrate harmonically on a rigid slab, with imaginary modes and those under 50 cm⁻¹ raised to that, which understates the entropy of what is loosely bound.", "°C": [200, 300, 400], "forward": {"rev-vdW-DF2_zero_point_change_to_the_top_eV": -0.14, "rev-vdW-DF2_prefactor_over_the_top_at_300_°C_per_s": "2.1e+12", "log10_rate_constant_per_s": {"rev-vdW-DF2": [8.6, 9.3, 9.8], "r²SCAN+rVV10": [8.3, 9.0, 9.6], "optB88-vdW": [8.5, 9.2, 9.7], "RPBE": [7.3, 8.2, 8.8], "range": [1.3, 1.1, 1.0], "range_without_RPBE": [0.3, 0.3, 0.2]}}, "backward": {"rev-vdW-DF2_zero_point_change_to_the_top_eV": -0.02, "rev-vdW-DF2_prefactor_over_the_top_at_300_°C_per_s": "9.0e+12", "log10_rate_constant_per_s": {"rev-vdW-DF2": [4.2, 5.7, 6.8], "r²SCAN+rVV10": [3.6, 5.2, 6.4], "optB88-vdW": [3.7, 5.4, 6.5], "RPBE": [4.3, 5.8, 6.9], "range": [0.7, 0.6, 0.5], "range_without_RPBE": [0.6, 0.5, 0.4]}}}, "in_rev-vdW-DF2": {"apart": {"CH2CC*": "C to 2 Al and 1 Sc; C to 1 Al and 1 Sc (×2)", "CHCC*": "C to 2 Al and 1 Sc; C to 1 Sc; C to 1 Al and 1 Sc", "H*": "H to 2 Al and 1 Sc"}, "along_the_path": {"before": {"eV_against_the_top_on_the_structures_mesh": -0.51, "parting_C3–H5_Å": 1.1, "bonded": "C to 2 Al and 1 Sc; C to 1 Al and 1 Sc (×2)"}, "top": {"eV_against_the_top_on_the_structures_mesh": 0.0, "parting_C3–H5_Å": 1.51, "bonded": "C to 2 Al and 1 Sc; C to 1 Sc; C to 1 Al and 1 Sc; H to 1 Al and 1 Sc"}, "after": {"eV_against_the_top_on_the_structures_mesh": -0.6, "parting_C3–H5_Å": 2.73, "bonded": "C to 2 Al and 1 Sc; C to 1 Al and 1 Sc (×2); H to 2 Al and 1 Sc"}}, "at_the_top": {"bonds_to_the_slab_Å": {"C1–Al(s)": [1.99, 2.11], "C1–Sc(s)": [2.37], "C2–Sc(s)": [2.28], "C3–Al(s)": [2.13], "C3–Sc(s)": [2.4], "H5–Al(s)": [1.88], "H5–Sc(s)": [1.96]}, "own_bonds_Å": {"C1–C2": 1.3, "C2–C3": 1.37, "C3–H4": 1.09}, "bader_charge_e": -2.52, "bader_charges_e": {"C1": -1.15, "C2": -0.44, "C3": -0.58, "H4": 0.09, "H5": -0.44}, "work_function_eV": {"clean": 4.43, "with_it": 4.31}, "d_band_centre_of_the_bonded_atoms_when_clean_eV": 1.95, "largest_move_of_a_slab_atom_Å": 0.23, "wavenumbers_cm-1": "896i 223 274 309 342 356 496 536 685 839 1037 1135 1352 1729 3060", "structure_Å": "C1 0.00 0.00 1.24; C2 0.80 0.88 1.76; C3 1.62 1.97 1.71; H4 1.97 2.51 2.59; H5 0.99 3.21 1.11; Sc(s) -0.01 1.98 -0.06; Al(s) -1.51 -0.67 0.14; Al(s) 1.43 -0.80 -0.10; Al(s) 2.98 1.83 0.07; Al(s) 1.34 4.56 -0.15"}}, "run_times": ["a search for a fragment's poses with the learned potential PET-MAD (69 atoms): 317 s on 16 vCPUs (AMD EPYC).", "a search for a step's saddles with the learned potential PET-MAD (69 atoms): 492 s on 16 vCPUs (AMD EPYC).", "rev-vdW-DF2 search for a saddle and its ends in our DFT code, with the learned potential PET-MAD choosing the steps, 2 runs (69 atoms): 213 to 312 s each on 16 vCPUs (AMD EPYC).", "rev-vdW-DF2 relaxation of a slab in our DFT code (64 atoms): 17 s on 16 vCPUs (AMD EPYC).", "rev-vdW-DF2 single point on a slab in our DFT code, with a search for lower electronic states, 3 runs (64 to 69 atoms): 14 to 144 s each on 16 vCPUs (AMD EPYC).", "r²SCAN+rVV10 single point on a slab in our DFT code, with a search for lower electronic states, 2 runs (64 to 69 atoms): 59 to 78 s each on 16 vCPUs (AMD EPYC).", "optB88-vdW single point on a slab in our DFT code, with a search for lower electronic states, 2 runs (64 to 69 atoms): 23 to 46 s each on 16 vCPUs (AMD EPYC, Intel Xeon).", "RPBE single point on a slab in our DFT code, with a search for lower electronic states, 2 runs (64 to 69 atoms): 12 to 53 s each on 16 vCPUs (AMD EPYC, Intel Xeon).", "searches for saddles and their ends with a learned potential, and not DFT (69 atoms): 19 s on one shared H100.", "rev-vdW-DF2 force constants of an adsorbate by finite differences in our DFT code (69 atoms): 961 s on 16 vCPUs (Intel Xeon)."]}